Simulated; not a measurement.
{"formula": "GdInO3", "space_group": "Pnma", "property": "phonon spectrum", "method": {"name": "harmonic phonons by finite displacements in r²SCAN", "program": "The DFT code for the forces and phonopy 4.13 for the interpolation, with our own scripts for the force constants and sums", "known_error": "In our tests of r²SCAN on magnetic insulators, mostly with a U, the highest optical frequency at Γ, without any longitudinal shift, was typically 1% from the measured one and at worst 35% (17 crystals), and the entropy, which lacks the spins' part, up to 22% too low (4)."}, "notes": ["The force constants are from frozen waves at 8 distinct wavevectors, on a superlattice that is at least 11 Å across.", "The LO–TO splitting is from Born charges and ε∞ found by perturbation theory with PBEsol, on the crystal as relaxed in PBEsol, so the longitudinal modes and the highest frequency are less sure than the rest.", "The optical frequencies at Γ are without the shift of the longitudinal modes.", "The sums over the modes are given whether or not the crystal survives to each temperature, and leave out anharmonicity, thermal expansion and the spins' part.", "An instability between the calculated wavevectors could be missed, as could a weak one to a uniform strain.", "The Debye temperature is that of a Debye spectrum with the same mean frequency, and can lie far from the usual one, which rests on the sound waves.", "The dispersion's lines are in the reciprocal axes of the conventional cell, and run from Γ up to the wave that doubles the primitive cell. A point with * is interpolated, which is least sure for the lowest branches, and can make a real mode imaginary. At ζ = 0 the longitudinal modes have their shift for that direction.", "Wavevectors q are in the reciprocal axes of the conventional cell.", "The remaining notes are on the crystal's structure and ground state.", "The gap in r²SCAN is typically 20 to 30% too narrow, by our tests.", "r²SCAN can choose the wrong magnetic order, or give one to a crystal that really has none."], "caution": "The crystal's structure or ground state is in some doubt; see the notes after the results.", "values": {"has_imaginary_modes": false, "highest_frequency_cm-1": 628, "optical_frequencies_at_gamma_cm-1": [51, 83, 90, 91, 94, 102, 104, 107, 120, 125, 125, 136, 141, 153, 156, 164, 179, 182, 187, 196, 217, 220, 231, 231, 237, 254, 259, 262, 288, 293, 297, 325, 338, 342, 364, 376, 393, 398, 408, 411, 420, 422, 425, 440, 459, 462, 488, 510, 512, 519, 521, 532, 549, 555, 572, 613, 618], "highest_longitudinal_frequency_at_gamma_cm-1": 625, "frequencies_at_zone_boundary_cm-1": {"q = (1/2, 0, 1/2)": [23, 23, 74, 74, 91, 91, 94, 94, 99, 99, 112, 112, 137, 137, 140, 140, 158, 158, 165, 165, 191, 191, 194, 194, 210, 210, 228, 228, 266, 266, 303, 303, 312, 312, 325, 325, 368, 368, 390, 390, 397, 397, 403, 403, 418, 418, 481, 481, 502, 502, 516, 516, 529, 529, 555, 555, 593, 593, 606, 606], "q = (0, 0, 1/2)": [43, 43, 71, 71, 78, 78, 80, 80, 106, 106, 109, 109, 139, 139, 151, 151, 169, 169, 173, 173, 178, 178, 197, 197, 203, 203, 234, 234, 242, 242, 276, 276, 310, 310, 353, 353, 358, 358, 390, 390, 399, 399, 410, 410, 434, 434, 471, 471, 478, 478, 496, 496, 525, 525, 549, 549, 609, 609, 620, 620], "q = (0, 1/2, 0)": [53, 53, 61, 61, 68, 68, 99, 99, 106, 106, 118, 118, 130, 130, 139, 139, 162, 162, 172, 172, 182, 182, 204, 204, 231, 231, 241, 241, 252, 252, 278, 278, 294, 294, 328, 328, 381, 381, 392, 392, 408, 408, 429, 429, 434, 434, 435, 435, 498, 498, 515, 515, 526, 526, 560, 560, 562, 562, 617, 617], "q = (1/2, 0, 0)": [53, 53, 69, 69, 82, 82, 97, 97, 99, 99, 111, 111, 129, 129, 160, 160, 165, 165, 167, 167, 191, 191, 195, 195, 211, 211, 226, 226, 253, 253, 292, 292, 309, 309, 332, 332, 355, 355, 385, 385, 413, 413, 422, 422, 450, 450, 473, 473, 494, 494, 508, 508, 522, 522, 528, 528, 599, 599, 627, 627], "q = (1/2, 1/2, 0)": [54, 54, 54, 54, 87, 87, 87, 87, 111, 111, 111, 111, 156, 156, 156, 156, 178, 178, 178, 178, 188, 188, 188, 188, 204, 204, 204, 204, 276, 276, 276, 276, 317, 317, 317, 317, 387, 387, 387, 387, 404, 404, 404, 404, 464, 464, 464, 464, 504, 504, 504, 504, 518, 518, 518, 518, 614, 614, 614, 614], "q = (0, 1/2, 1/2)": [66, 66, 71, 71, 80, 80, 95, 95, 97, 97, 105, 105, 136, 136, 155, 155, 164, 164, 179, 179, 182, 182, 188, 188, 202, 202, 230, 230, 243, 243, 276, 276, 310, 310, 350, 350, 370, 370, 392, 392, 396, 396, 405, 405, 439, 439, 474, 474, 480, 480, 488, 488, 520, 520, 549, 549, 615, 615, 615, 615], "q = (1/2, 1/2, 1/2)": [78, 78, 78, 78, 80, 80, 80, 80, 112, 112, 112, 112, 133, 133, 133, 133, 165, 165, 165, 165, 188, 188, 188, 188, 220, 220, 220, 220, 290, 290, 290, 290, 309, 309, 309, 309, 385, 385, 385, 385, 394, 394, 394, 394, 455, 455, 455, 455, 509, 509, 509, 509, 537, 537, 537, 537, 604, 604, 604, 604]}, "dispersion_cm-1": {"(ζ, 0, 0)": {"ζ = 0": [0, 0, 0, 51, 83, 90, 94, 96, 102, 104, 107, 120, 125, 125, 136, 141, 155, 156, 164, 182, 187, 189, 196, 217, 220, 231, 231, 241, 254, 259, 280, 288, 297, 325, 338, 342, 359, 364, 376, 393, 398, 408, 420, 422, 425, 440, 459, 460, 462, 488, 510, 519, 521, 521, 549, 555, 572, 613, 618, 625], "ζ = 1/4*": [38, 43, 57, 75, 81, 83, 88, 99, 102, 102, 114, 115, 121, 132, 135, 148, 151, 158, 164, 170, 194, 195, 204, 209, 217, 221, 233, 233, 242, 260, 288, 290, 300, 318, 337, 342, 347, 368, 369, 399, 403, 413, 422, 423, 433, 444, 469, 469, 481, 485, 495, 504, 523, 528, 539, 559, 577, 610, 622, 627], "ζ = 1/2": [53, 53, 69, 69, 82, 82, 97, 97, 99, 99, 111, 111, 129, 129, 160, 160, 165, 165, 167, 167, 191, 191, 195, 195, 211, 211, 226, 226, 253, 253, 292, 292, 309, 309, 332, 332, 355, 355, 385, 385, 413, 413, 422, 422, 450, 450, 473, 473, 494, 494, 508, 508, 522, 522, 528, 528, 599, 599, 627, 627]}, "(0, ζ, 0)": {"ζ = 0": [0, 0, 0, 51, 90, 91, 94, 102, 104, 107, 115, 120, 125, 136, 141, 141, 153, 156, 164, 179, 187, 196, 217, 220, 220, 231, 237, 242, 254, 259, 262, 288, 293, 297, 325, 338, 342, 376, 393, 398, 408, 411, 420, 422, 425, 440, 459, 462, 467, 510, 512, 518, 521, 532, 549, 551, 555, 572, 613, 618], "ζ = 1/4*": [27, 32, 48, 62, 72, 87, 91, 96, 107, 111, 115, 120, 126, 135, 139, 149, 150, 157, 168, 177, 180, 196, 202, 219, 226, 227, 235, 247, 253, 258, 266, 285, 293, 296, 325, 336, 352, 382, 397, 405, 407, 410, 410, 425, 428, 438, 446, 454, 482, 507, 511, 519, 521, 531, 552, 556, 560, 568, 615, 618], "ζ = 1/2": [53, 53, 61, 61, 68, 68, 99, 99, 106, 106, 118, 118, 130, 130, 139, 139, 162, 162, 172, 172, 182, 182, 204, 204, 231, 231, 241, 241, 252, 252, 278, 278, 294, 294, 328, 328, 381, 381, 392, 392, 408, 408, 429, 429, 434, 434, 435, 435, 498, 498, 515, 515, 526, 526, 560, 560, 562, 562, 617, 617]}, "(0, 0, ζ)": {"ζ = 0": [0, 0, 0, 51, 83, 90, 91, 94, 102, 104, 109, 120, 125, 125, 136, 153, 156, 161, 164, 179, 182, 188, 196, 220, 231, 231, 237, 248, 254, 262, 288, 289, 293, 297, 325, 338, 347, 364, 376, 393, 408, 411, 420, 422, 425, 440, 459, 462, 488, 508, 512, 519, 521, 526, 532, 549, 555, 613, 617, 618], "ζ = 1/4*": [35, 39, 58, 71, 81, 82, 85, 97, 100, 101, 102, 113, 117, 133, 144, 149, 158, 159, 168, 181, 182, 188, 212, 214, 217, 218, 226, 240, 242, 254, 278, 283, 299, 311, 340, 342, 353, 360, 378, 405, 406, 407, 413, 420, 434, 436, 436, 462, 485, 507, 510, 511, 520, 523, 535, 541, 591, 614, 618, 619], "ζ = 1/2": [43, 43, 71, 71, 78, 78, 80, 80, 106, 106, 109, 109, 139, 139, 151, 151, 169, 169, 173, 173, 178, 178, 197, 197, 203, 203, 234, 234, 242, 242, 276, 276, 310, 310, 353, 353, 358, 358, 390, 390, 399, 399, 410, 410, 434, 434, 471, 471, 478, 478, 496, 496, 525, 525, 549, 549, 609, 609, 620, 620]}}, "density_of_states": {"bin_width_cm-1": 40, "percent_of_modes": [1, 7, 12, 8, 10, 8, 4, 6, 4, 7, 8, 5, 7, 6, 1, 5]}, "mean_frequency_cm-1": 296, "mean_frequency_by_element_cm-1": {"Gd": 126, "In": 183, "O": 391}, "debye_temperature_of_the_mean_frequency_K": 568, "widest_gap_cm-1": 0, "zero_point_energy_meV_per_atom": 55.1, "vibrational_free_energy_meV_per_atom": {"50 K": 55, "100 K": 52, "200 K": 40, "298 K": 20, "600 K": -81, "1000 K": -272}, "vibrational_entropy_J_per_K_mol_atoms": {"50 K": 2.2, "100 K": 7.0, "200 K": 16.3, "298 K": 23.8, "600 K": 39.4, "1000 K": 51.7}, "isochoric_heat_capacity_J_per_K_mol_atoms": {"50 K": 4.3, "100 K": 9.8, "200 K": 17.0, "298 K": 20.5, "600 K": 23.6, "1000 K": 24.5}, "isochoric_specific_heat_at_298_K_J_per_g_K": 0.32, "mean_on_site_force_constant_N_per_m": {"Gd": 204, "In": 283, "O": 163}, "rms_displacement_along_one_axis_at_298_K_Å": {"Gd": 0.079, "In": 0.065, "O": 0.096}, "rms_displacement_along_one_axis_at_0_K_Å": {"Gd": 0.033, "In": 0.032, "O": 0.059}, "rms_displacement_by_axis_at_298_K_Å": {"Gd": {"a": 0.066, "b": 0.093, "c": 0.075}, "In": {"a": 0.063, "b": 0.067, "c": 0.066}, "O": {"a": 0.086, "b": 0.109, "c": 0.091}}}, "measured": ["Measured on GdInO3 (P63cm): highest zone-centre phonon 607 cm⁻¹ (powder, Raman scattering)."], "structure": {"cell": {"a": 5.863, "b": 8.125, "c": 5.542}, "sites": [["Gd", "4c", 0.0637, 0.25, 0.4786], ["In", "4a", 0, 0, 0], ["O", "4c", 0.4379, 0.25, 0.6361], ["O", "8d", 0.1919, 0.5704, 0.6879]], "relaxed_in": "r²SCAN", "starting_structure": "a guess, made by putting other elements into a known structure and scaling its cell"}, "ground_state": {"method": "r²SCAN", "program": "dft", "energy_above_hull_meV_per_atom": 26, "magnetic_order": "antiferromagnetic", "kind_of_order_is_decided_in_this_method": false}, "notes_on_the_results": {"notes": ["The zone's boundary is listed only where a wave doubles the cell. The softest mode there has 65% of its kinetic energy on Gd, 21% on O and 14% on In, and moves the atoms mostly along b. O moves furthest.", "The spectrum has no gap wider than 6 cm⁻¹.", "The forces are those of its calculated antiferromagnetic order at 0 K.", "The remaining notes are on the crystal's structure and ground state.", "The crystal lies 26 meV per atom above another structure of this formula, a measured one (COD 7237332) in space group P6_3cm.", "The magnetic order is undecided, since the lowest states are too close to rank with confidence."]}, "run_times": {"this_property": ["r²SCAN single point (20 atoms, 64 k-points, spin-polarised): 55 s on 4 vCPUs (AMD EPYC).", "r²SCAN single point, 80 runs (spin-polarised): from 22 s (20 atoms, 64 k-points) to 88 s (40 atoms, 32 k-points) on 16 vCPUs (AMD EPYC), summing to 73 min.", "PBEsol single point, 2 runs (20 atoms, spin-polarised): 20 s (36 k-points) and 61 s (150 k-points) on 4 vCPUs (AMD EPYC).", "PBEsol relaxation (20 atoms, 36 k-points, spin-polarised, 6 steps): 19 s on 16 vCPUs (AMD EPYC).", "PBEsol single point with band energies, 2 runs (20 atoms, 150 k-points, spin-polarised): 22 s (bands at 4 k-points) and 38 s (bands at 72 k-points) on 16 vCPUs (AMD EPYC).", "PBEsol DFPT permittivity and Born charges with their ground state (20 atoms, 72 k-points, 288-point k-mesh for the field's response in a reduced basis, spin-polarised): 5.9 min on 16 vCPUs (AMD EPYC).", "phonopy, phonon spectrum and thermal properties from given force constants (20 atoms): 4 s on 4 vCPUs (AMD EPYC).", "phonopy, phonon density of states from given force constants (20 atoms): 2 s on 4 vCPUs (AMD EPYC).", "phonopy, phonon dispersion from given force constants (20 atoms): 2 s on 4 vCPUs (AMD EPYC).", "Together these used 22 vCPU-hours."]}}